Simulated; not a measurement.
{"formula": "Ag2IF·H2O", "space_group": "P2_1", "property": "band gap under pressure", "method": {"name": "r²SCAN+rVV10, from cells of slightly less and more volume with the shape and atoms relaxed, at 0 K", "program": "dft", "known_error": "In our tests of r²SCAN on nine mostly stiff crystals without moments, the gap's dE/d ln V was on average 1.0 eV from the measured one and its dE/dP 7 meV per GPa, though a soft crystal's error per GPa can be many times that."}, "notes": ["The slopes leave out spin–orbit coupling, which can change them.", "The remaining notes are on the crystal's structure and ground state.", "r²SCAN+rVV10 puts Cu's and Ag's filled d levels too high, so such a compound's gap is typically 1 to 2 eV too narrow, and can close."], "caution": "The crystal's structure or ground state is in some doubt; see the notes after the results.", "values": {"gap_slope_with_pressure_meV_per_GPa": -57.5, "gap_slope_with_log_volume_eV": 1.91, "least_direct_gap_slope_with_log_volume_eV": 1.91, "hydrostatic_bulk_modulus_GPa": 33.3}, "structure": {"cell": {"a": 4.644, "b": 7.849, "c": 6.063, "beta": 97.61}, "sites": [["Ag", "2a", 0.0061, 0, 0.2868], ["Ag", "2a", 0.1017, 0.6342, 0.3007], ["O", "2a", 0.2345, 0.9861, 0.9726], ["H", "2a", 0.2818, 0.8639, 0.9545], ["H", "2a", 0.4196, 1.0525, 0.9953], ["I", "2a", 0.3369, 0.2991, 0.4769], ["F", "2a", 0.3086, 0.6642, -0.0289]], "relaxed_in": "r²SCAN+rVV10", "starting_structure": "a calculated one from the Materials Project"}, "ground_state": {"method": "r²SCAN+rVV10", "program": "dft", "energy_above_hull_meV_per_atom": 0, "band_gap_eV": 1.48, "band_gap_with_spin_orbit_eV": 1.41, "magnetic_order": "none"}, "notes_on_the_results": {"notes": ["With 2% less and more volume (steps of 0.02 in ln V), and the shape and atoms relaxed, the pressure changes by +0.72 and −0.62 GPa, which is a bulk modulus of 33.3 GPa. Each 1% of volume changes a by 0.52%, b by −0.04% and c by 0.47%, and the angles too.", "The r²SCAN+rVV10 gap changes by −36 meV when squeezed and by +41 meV when stretched, so dE/d ln V is 1.91 eV and dE/dP is −57.5 meV per GPa.", "The gap stays direct, so the least direct gap has nearly the same slope.", "The remaining notes are on the crystal's structure and ground state.", "The crystal's relaxation moved far from the starting structure.", "The crystal's strongest bonds, judged by their lengths, formed layers before its relaxation, and now form a three-dimensional network."]}, "run_times": {"this_property": ["r²SCAN+rVV10 relaxation in a fixed cell, 9 runs (14 atoms, 168 k-points): from 20 s (1 step) to 50 s (7 steps) on 16 vCPUs (AMD EPYC), summing to 5.1 min.", "r²SCAN+rVV10 single point with band energies, 3 runs (14 atoms, 40 k-points): from 10 s to 14 s (both of those: bands at 50 k-points) on 16 vCPUs (AMD EPYC), summing to 35 s.", "Together these used 91 vCPU-minutes."]}}